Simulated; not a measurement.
{"formula": "KAcTe2", "space_group": "P6_3/mmc", "property": "effective masses", "method": {"name": "r²SCAN+rVV10 without spin–orbit coupling or phonons, as the bare bands' conductivity masses, averaged over each edge's carriers at 300 K", "program": "The DFT code and BoltzTraP2 26.3.1", "known_error": "In our tests against HSE06 with spin–orbit coupling, r²SCAN's mean masses were 8% off for the electrons of 12 semiconductors and 13% off for the holes of nine, which were mostly too light."}, "notes": ["A carrier's mass is the harmonic mean over directions.", "The distance to the next band is the least at one k-point, among the states within 0.1 eV of the edge.", "Spin–orbit coupling on its heavy atoms can change the masses markedly.", "Coordinates of k are in the reciprocal axes of the conventional cell.", "The remaining notes are on the crystal's structure and ground state.", "The gap in r²SCAN+rVV10 is typically 20 to 30% too narrow, by our tests.", "With spin–orbit coupling a gap in r²SCAN+rVV10 is usually too narrow, so it needn't be nearer the real one than the gap without."], "values": {"electron_mass_mₑ": 0.52, "electron_masses_by_direction_mₑ": {"in the ab plane": 0.5, "along c": 0.57}, "electron_density_of_states_mass_mₑ": 1.2, "effective_density_of_conduction_states_at_300_K_per_cm3": 3.5e+19, "conduction_bottom_at": "M", "distance_to_the_next_conduction_band_eV": 0.25, "hole_mass_mₑ": 0.86, "hole_masses_by_direction_mₑ": {"in the ab plane": 1.8, "along c": 0.42}, "hole_density_of_states_mass_mₑ": 3.5, "effective_density_of_valence_states_at_300_K_per_cm3": 1.6e+20, "valence_top_at": "near k = (0.11, 0.11, 0)", "distance_to_the_next_valence_band_eV": 0.0}, "structure": {"cell": {"a": 4.795, "c": 16.511}, "sites": [["K", "2c", "1/3", "2/3", 0.25], ["Ac", "2a", 0, 0, 0], ["Te", "4f", "1/3", "2/3", 0.6126]], "relaxed_in": "r²SCAN+rVV10", "starting_structure": "a calculated one from the Alexandria database"}, "ground_state": {"method": "r²SCAN+rVV10", "program": "dft", "energy_above_hull_meV_per_atom": 14, "magnetic_order": "none"}, "notes_on_the_results": {"notes": ["The remaining notes are on the crystal's structure and ground state.", "The crystal lies 14 meV per atom above another structure of this formula, one built by analogy with a form of KLaTe₂, in space group R-3m."]}, "run_times": {"this_property": ["r²SCAN+rVV10 single point with band energies, 2 runs (8 atoms, 50 k-points): 29 s (bands at 24 k-points) and 40 s (bands at 1 k-point) on 4 vCPUs (Intel Xeon).", "r²SCAN+rVV10 single point with band energies, 5 runs (8 atoms, 50 k-points): from 32 s (bands at 216 k-points) to 74 s (bands at 320 k-points) on 16 vCPUs (Intel Xeon), summing to 4.0 min.", "BoltzTraP2, band interpolation and Boltzmann transport (8 atoms, 7 bands, 586 irreducible k-points): 21 s on 4 vCPUs (AMD EPYC).", "Together these used 70 vCPU-minutes."]}}